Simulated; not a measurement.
{"title": "SiCl₄(g) → SiCl₃* + Cl*, at two neighbouring atoms of a step's edge (bare Si and bare Si) on otherwise H-covered 4H-SiC(000-1) with bilayer steps", "sort": "dissociative adsorption", "process": "epitaxy on 4H-SiC from the vapour, or its doping, pretreatment or contamination", "equation": "SiCl₄(g) → SiCl₃* + Cl*", "surface": "H-covered 4H-SiC(000-1) with bilayer steps: the face that ends in C, with a strip of the top bilayer, four zigzag chains wide, that runs along ⟨11-20⟩ and repeats every eight. The slab is two atomic layers thinner between the strips. The site is at the edge that ends in atoms with one dangling bond each. At the other edge, a top atom of Si is bonded to the lower terrace, and one of C bears two H. The terraces are far narrower than an off-axis wafer's, and only one of the polytype's two sorts of bilayer is on top. Each dangling bond bears H, except at the reacting site. The site is two neighbouring atoms of a step's edge (Si and Si), which are bare. What it costs to uncover a site isn't counted. In the equation, * marks a group on the surface.", "molecules": ["silicon tetrachloride"], "series": [{"series": "dissociative adsorption, as the face changes (reaction: SiCl₄(g) → SiCl₃* + Cl*; crystal: 4H-SiC; cover of the other sites: H)", "what_changes": "the face", "here": "(000-1) with bilayer steps, at two neighbouring atoms of a step's edge (bare Si and bare Si)"}, {"series": "dissociative adsorption, as the reaction changes (crystal: 4H-SiC; face: (000-1) with bilayer steps; cover of the other sites: H; at two neighbouring atoms of a step's edge (bare Si and bare Si))", "what_changes": "the reaction", "here": "SiCl₄(g) → SiCl₃* + Cl*"}, {"series": "dissociative adsorption, as the site changes (reaction: SiCl₄(g) → SiCl₃* + Cl*; crystal: 4H-SiC; face: (000-1) with bilayer steps; cover of the other sites: H)", "what_changes": "the site", "here": "at two neighbouring atoms of a step's edge (bare Si and bare Si)"}], "method": {"slab": "The slab has 6 atomic layers, and was built at the bulk's r²SCAN+rVV10 lattice constants. Its lowest two layers are held, as is the underside's ending of H. The top's reconstruction and cover were chosen, and weren't tested against others. For this record DFT relaxed all but the 96 held atoms of the slab's 230 (Si₈₀C₈₀H₇₀), in a periodic cell of 12.30 by 21.30 Å at 90° (2.62 nm²) that is 25 Å high.", "dft": "Plane-wave PAW DFT in our DFT code, with a cutoff of 510 eV (around which the plane waves fade out), the single k-point (0.25, 0.25), Gaussian smearing of 0.02 eV and a dipole correction. Each gas is one molecule in a box, at the same cutoff. Structures were converged on r²SCAN+rVV10's own forces, to 0.03 eV/Å unless a doubt says otherwise, by our optimiser, in which a learned potential only chooses the next point. Each energy is then a single point with a search for lower electronic states, magnetic ones included. The values in HSE06-D3(BJ), rev-vdW-DF2 and RPBE are such single points on r²SCAN+rVV10's structures, and not those methods' own minima or saddles. RPBE has no dispersion term, so can put a state that dispersion binds, as it does a large adsorbed molecule, far too high.", "search": "Paths were searched with the potential PET-MAD (PET-MAD-S 1.6, learned from r²SCAN without spin), with D3(BJ) added. From 2 choices of reacting atoms it relaxed 96 poses with the bonds half made, tried to climb from 2 of them to saddles, and drove the bonds from 10 other starts, and found 10 paths, repeats included. One of the lowest paths was then tried in DFT. Each saddle has a negative curvature in DFT, and was followed down on both sides. A lower path, or another reaction altogether, may exist. Any barrier between the gas and the path's start wasn't searched for in DFT.", "zero_point_terms": "They are harmonic, from the vibrations of 15 atoms at and around the reacting bonds, with all the others held. Each is for r²SCAN+rVV10's own states, and needn't suit a method whose value is between others.", "warnings": "The optimiser's points go through the program's interface for dynamics, which can warn of a trajectory's energy whenever the search jumps to an unrelated structure. A real change of electronic state at a given structure shows against its single point, and is then listed as a doubt."}, "known_errors": ["This sort of step missed our check against measurements. Against 3 measured activation energies of hydrides' and HCl's sticking on Si(001) and Ge(001), with zero-point terms added and the lowest of our mechanisms for each, r²SCAN+rVV10 was off by 0.33 eV on average (98% of their mean size), and too low in each. On the same structures the error was 0.26 eV (77%) in HSE06-D3(BJ), 0.21 eV (62%) in rev-vdW-DF2, 0.19 eV (57%) in RPBE. An apparent activation energy of sticking is only a rough measure of the saddle's energy from the gas.", "In 94 random steps of this kind, a second search with two to four times the tries found a path more than 0.1 eV lower, or one with no barrier, in 6, where barriers averaged 1.0 eV. Six slower ones hadn't ended, and neither search can find a mechanism that wasn't among its routes.", "On our structures, mostly of non-metals, VASP's single points repeated 133 of r²SCAN+rVV10's barriers to 0.008 eV on average (1% of their mean size), and 159 reaction energies to 0.012 eV (1%). A finer k-mesh moved such values by under 0.01 eV on average (under 1%), and by 0.17 eV at most.", "Energies are electronic ones, extrapolated to no smearing, with no zero-point, thermal or entropy terms and no spin–orbit coupling. They hold for this slab and coverage, and the slab's size wasn't varied for this case."], "doubts": ["Some of these results are doubtful; see the notes after them."], "reacting_bonds": {"site_and_mechanism": "SiCl₃ goes to a surface Si atom and Cl to the other", "bonds_to_form": ["Si231–Si19", "Cl232–Si18"], "bonds_to_break": ["Si231–Cl232"]}, "outcome": "One saddle was found on the path.", "values": [{"quantity": "barrier", "definition": "The energy of the saddle less that of the path's start.", "eV": {"r²SCAN+rVV10": 0.49, "HSE06-D3(BJ)": 0.44, "rev-vdW-DF2": 0.23, "RPBE": 0.57}, "agreement": "The slab's 3 methods with dispersion span 0.26 eV, or 53% of r²SCAN+rVV10's value.", "zero_point_term_to_add_eV": {"r²SCAN+rVV10": -0.03}}, {"quantity": "saddle's energy from the gas", "definition": "The energy of the saddle less that of the reactants apart. It's negative where the saddle lies below the gas's level.", "eV": {"r²SCAN+rVV10": 0.09, "HSE06-D3(BJ)": -0.14, "rev-vdW-DF2": -0.18, "RPBE": 0.76}, "agreement": "The slab's 3 methods with dispersion disagree on the sign, and span 0.27 eV. RPBE, without dispersion, has the same sign as r²SCAN+rVV10.", "zero_point_term_to_add_eV": {"r²SCAN+rVV10": -0.01}}, {"quantity": "reverse barrier", "definition": "The energy of the saddle less that of the path's end.", "eV": {"r²SCAN+rVV10": 3.13, "HSE06-D3(BJ)": 3.4, "rev-vdW-DF2": 2.91, "RPBE": 2.56}, "agreement": "The slab's 3 methods with dispersion span 0.49 eV, or 16% of r²SCAN+rVV10's value.", "zero_point_term_to_add_eV": {"r²SCAN+rVV10": -0.06}}, {"quantity": "largest rise", "definition": "Each method's own largest rise from one state to a later one, between the reactants and the products, among the states that it calculated. In r²SCAN+rVV10 it's from the path's start to the saddle.", "eV": {"r²SCAN+rVV10": 0.49, "HSE06-D3(BJ)": 0.44, "rev-vdW-DF2": 0.23, "RPBE": 0.76}, "agreement": "The slab's 3 methods with dispersion span 0.26 eV, or 53% of r²SCAN+rVV10's value.", "zero_point_term_to_add_eV": {"r²SCAN+rVV10": -0.03}}, {"quantity": "adsorption energy", "definition": "The energy of the path's start less that of the reactants apart. It's negative where the gas binds, before it reacts. Only places near the reacting sites were searched.", "eV": {"r²SCAN+rVV10": -0.4, "HSE06-D3(BJ)": -0.58, "rev-vdW-DF2": -0.41, "RPBE": 0.19}, "agreement": "The slab's 3 methods with dispersion agree on the sign, and span 0.18 eV, or 45% of r²SCAN+rVV10's value. RPBE, without dispersion, has the opposite sign to r²SCAN+rVV10.", "zero_point_term_to_add_eV": {"r²SCAN+rVV10": 0.01}}, {"quantity": "reaction energy", "definition": "The energy of the path's end less that of the reactants apart. It's negative where the step releases energy. The product is the minimum in which this path ends, and may not be the lowest.", "eV": {"r²SCAN+rVV10": -3.04, "HSE06-D3(BJ)": -3.54, "rev-vdW-DF2": -3.09, "RPBE": -1.81}, "agreement": "The slab's 3 methods with dispersion agree on the sign, and span 0.50 eV, or 16% of r²SCAN+rVV10's value. RPBE, without dispersion, has the same sign as r²SCAN+rVV10.", "zero_point_term_to_add_eV": {"r²SCAN+rVV10": 0.05}}], "rate_constants": {"about": "log₁₀ of rates in s⁻¹ over one saddle at one site, by harmonic transition-state theory. Each takes its method's energies, and r²SCAN+rVV10's quantum vibrations of the atoms that the zero-point terms cover, with those under 50 cm⁻¹ raised to that. The spread is that of the methods with dispersion. It isn't the whole error, since tunnelling, other paths, anharmonic motion and the other atoms' entropy are left out. None is given where a barrier is too low for the theory, or from a molecule that the method binds by under 3kT. They haven't been checked against measurements, and aren't rates of growth or etching.", "tables": [{"of": "From the gas over the saddle. It's for a free site and an ideal gas at 1 Torr, and holds while adsorbed molecules mostly desorb again. None is given where they would mostly fill the site.", "rates": [{"celsius": 1100, "log10_per_second": {"r²SCAN+rVV10": 1.8, "HSE06-D3(BJ)": 2.7, "rev-vdW-DF2": 2.9, "RPBE": -0.6}, "spread_in_decades": 1.1}, {"celsius": 1350, "log10_per_second": {"r²SCAN+rVV10": 2.0, "HSE06-D3(BJ)": 2.8, "rev-vdW-DF2": 2.9, "RPBE": 0.0}, "spread_in_decades": 0.9}, {"celsius": 1600, "log10_per_second": {"r²SCAN+rVV10": 2.2, "HSE06-D3(BJ)": 2.8, "rev-vdW-DF2": 2.9, "RPBE": 0.4}, "spread_in_decades": 0.7}]}, {"of": "From the path's start over the saddle. The molecule can desorb instead, so this doesn't rank gases by how readily they react.", "rates": [{"celsius": 1100, "log10_per_second": {"r²SCAN+rVV10": 10.9, "HSE06-D3(BJ)": 11.1, "rev-vdW-DF2": 11.9, "RPBE": null}, "spread_in_decades": 1.0}, {"celsius": 1350, "log10_per_second": {"r²SCAN+rVV10": null, "HSE06-D3(BJ)": 11.3, "rev-vdW-DF2": null, "RPBE": null}}, {"celsius": 1600, "log10_per_second": {"r²SCAN+rVV10": null, "HSE06-D3(BJ)": 11.5, "rev-vdW-DF2": null, "RPBE": null}}]}, {"of": "Backwards from the path's end over the saddle.", "rates": [{"celsius": 1100, "log10_per_second": {"r²SCAN+rVV10": 2.6, "HSE06-D3(BJ)": 1.6, "rev-vdW-DF2": 3.4, "RPBE": 4.7}, "spread_in_decades": 1.8}, {"celsius": 1350, "log10_per_second": {"r²SCAN+rVV10": 4.4, "HSE06-D3(BJ)": 3.6, "rev-vdW-DF2": 5.1, "RPBE": 6.2}, "spread_in_decades": 1.5}, {"celsius": 1600, "log10_per_second": {"r²SCAN+rVV10": 5.7, "HSE06-D3(BJ)": 5.0, "rev-vdW-DF2": 6.3, "RPBE": 7.2}, "spread_in_decades": 1.3}]}]}, "notes": ["In the potential, 2 of the 10 paths that were found reached the product with no saddle.", "RPBE's values are less sure, since the program warned of the surface before the step (changed order)."], "states": {"about": "All of these are r²SCAN+rVV10's, unless a key names another method. An atom's number is its place in the cell, and a bonded neighbour is any atom within about 1.3 times the sum of the covalent radii, which at a saddle can be a mere contact. Energies count from the surface before the step, with any arriving gas far away. An imaginary wavenumber is from DFT's curvature along a direction that the optimiser's model gave, so its size is a lower limit. Stiff vibrations are the harmonic ones above 1300 cm⁻¹, of the atoms around the reacting bonds alone. Atoms' moments are Hirshfeld's. A slab's gap and edges are those of the whole thin slab at its k-points, surface states and underside included, so they aren't the material's own. Those points omit Γ, so they can overstate even the slab's gap, and serve only to compare states. Where a molecule has no bound empty level, its LUMO is a state of its box. The dipole is the whole cell's, and is positive where its positive end is on top.", "in_order": [{"state": "the surface before the step", "is": "a minimum", "stiff_vibrations_per_cm": [3013, 3014, 3021], "bonded_neighbours_Å": {"Si18": "C1 1.87, C2 1.87, C46 1.88", "Si19": "C3 1.87, C2 1.87, C47 1.88"}, "bader_charges_e": {"Si18": 2.15, "Si19": 2.15}, "moments_muB": {"cell": 2.0, "Si19": 0.6, "Si18": 0.6, "C2": 0.11}, "gap_eV": {"r²SCAN+rVV10": 1.71, "HSE06-D3(BJ)": 2.13}, "band_edges_from_the_vacuum_eV": {"r²SCAN+rVV10": {"highest_filled": -3.64, "lowest_empty": -1.94}, "HSE06-D3(BJ)": {"highest_filled": -3.94, "lowest_empty": -1.81}}, "dipole_e_Å": 2.48}, {"state": "the arriving gas", "is": "a molecule of SiCl₄", "lengths_Å": {"Si231–Cl232": 2.02}, "bonded_neighbours_Å": {"Si231": "Cl232 2.02, Cl233 2.02, Cl234 2.02, Cl235 2.02", "Cl232": "Si231 2.02"}, "bader_charges_e": {"Si231": 3.03, "Cl232": -0.76}, "homo_lumo_gap_eV": {"r²SCAN+rVV10": 7.08, "HSE06-D3(BJ)": 7.89}}, {"state": "the path's start", "is": "a minimum", "energy_eV": -0.4, "lengths_Å": {"Si231–Si19": 4.34, "Cl232–Si18": 3.78, "Si231–Cl232": 2.02}, "stiff_vibrations_per_cm": [3016, 3017, 3022], "bonded_neighbours_Å": {"Si18": "C1 1.87, C2 1.87, C46 1.88", "Si19": "C3 1.87, C2 1.87, C47 1.88", "Si231": "Cl232 2.02, Cl235 2.02, Cl233 2.03, Cl234 2.03", "Cl232": "Si231 2.02"}, "bader_charges_e": {"Si18": 2.16, "Si19": 2.15, "Si231": 3.03, "Cl232": -0.77, "sum over the atoms from the gas": -0.04}, "moments_muB": {"cell": 0.0, "Si19": -0.54, "Si18": 0.54}, "gap_eV": {"r²SCAN+rVV10": 1.81, "HSE06-D3(BJ)": 2.26}, "dipole_e_Å": 2.43}, {"state": "the saddle", "is": "a saddle", "energy_eV": 0.09, "lengths_Å": {"Si231–Si19": 3.37, "Cl232–Si18": 3.17, "Si231–Cl232": 2.05}, "angles_deg": {"Cl232–Si231–Si19": 81, "Si231–Cl232–Si18": 116}, "imaginary_wavenumber_per_cm": 293, "stiff_vibrations_per_cm": [3032, 3033, 3034], "bonded_neighbours_Å": {"Si18": "C2 1.83, C1 1.84, C46 1.84", "Si19": "C3 1.89, C2 1.89, C47 1.93", "Si231": "Cl235 2.04, Cl233 2.05, Cl232 2.05, Cl234 2.08", "Cl232": "Si231 2.05"}, "bader_charges_e": {"Si18": 2.44, "Si19": 1.95, "Si231": 2.89, "Cl232": -0.78, "sum over the atoms from the gas": -0.23}, "moments_muB": {"cell": 0.0, "Si18": 0.29, "Si19": -0.2}, "gap_eV": {"r²SCAN+rVV10": 0.5, "HSE06-D3(BJ)": 0.78}, "dipole_e_Å": 1.99}, {"state": "the path's end", "is": "a minimum", "energy_eV": -3.04, "lengths_Å": {"Si231–Si19": 2.47, "Cl232–Si18": 2.1, "Si231–Cl232": 3.38}, "stiff_vibrations_per_cm": [3009, 3014, 3031], "bonded_neighbours_Å": {"Si18": "C1 1.84, C2 1.86, C46 1.87, Cl232 2.10", "Si19": "C3 1.86, C2 1.87, C47 1.91, Si231 2.47", "Si231": "Cl234 2.07, Cl235 2.08, Cl233 2.08, Si19 2.47", "Cl232": "Si18 2.10"}, "bader_charges_e": {"Si18": 2.92, "Si19": 2.46, "Si231": 1.91, "Cl232": -0.79, "sum over the atoms from the gas": -1.21}, "gap_eV": {"r²SCAN+rVV10": 3.23, "HSE06-D3(BJ)": 3.85}, "dipole_e_Å": 1.93}]}, "structures": {"about": "Positions in Å of the reacting groups and the atoms that hold them, with the vacuum along +z. The slab is periodic in its plane, so two bonded atoms may be printed a cell apart. The minima and saddles are r²SCAN+rVV10's.", "the path's start": "C1 1.53 9.73 13.13; C2 4.61 9.70 13.13; C3 7.70 9.73 13.13; Si18 3.06 8.87 12.50; Si19 6.16 8.86 12.50; C46 3.07 8.88 10.62; C47 6.15 8.88 10.62; Si231 6.10 5.67 15.43; Cl232 4.31 5.93 14.54; Cl233 6.84 7.45 16.05; Cl234 5.88 4.46 17.04; Cl235 7.41 4.81 14.14", "the saddle": "C1 1.52 9.74 13.13; C2 4.61 9.69 13.14; C3 7.70 9.74 13.13; Si18 3.06 9.01 12.45; Si19 6.17 8.78 12.58; C46 3.07 8.89 10.61; C47 6.15 8.87 10.65; Si231 5.73 6.45 14.97; Cl232 3.84 6.46 14.16; Cl233 6.31 8.15 15.95; Cl234 5.39 5.21 16.61; Cl235 7.15 5.36 14.00", "the path's end": "C1 1.52 9.76 13.12; C2 4.60 9.76 13.13; C3 7.72 9.75 13.13; Si18 3.06 8.93 12.53; Si19 6.16 8.88 12.59; C46 3.07 8.86 10.66; C47 6.15 8.85 10.69; Si231 6.28 7.07 14.27; Cl232 2.99 7.05 13.48; Cl233 5.19 7.76 15.90; Cl234 5.75 5.10 13.93; Cl235 8.14 6.86 15.17"}, "notes_on_the_results": {"doubts": ["The total spin changes between the reactants apart and the path's start. The crossing between the spin states wasn't calculated, and may lie higher or slow the step.", "The single point of the surface before the step has a force of 0.11 eV/Å, where the run that made its structure had 0.02.", "The program warned of the electronic state or energy of the surface before the step (changed order).", "The program warned of the electronic state or energy of the path's start (changed order).", "The program warned of the electronic state or energy of the saddle (changed order)."]}, "run_times": ["relaxations with the learned potential PET-MAD and D3(BJ) (230 atoms): 50 s on 8 vCPUs (Intel Xeon).", "r²SCAN+rVV10 relaxation in our DFT code, with the learned potential PET-MAD choosing the steps, 7 runs (230 to 235 atoms): 115 to 735 s each on 16 vCPUs (AMD EPYC).", "r²SCAN+rVV10 single point in our DFT code, with a search for lower electronic states, 10 runs (230 to 235 atoms): 272 to 624 s each on 16 vCPUs (AMD EPYC).", "search for the step's paths with the learned potential PET-MAD and D3(BJ) (235 atoms): 1,088 s on 16 vCPUs (Intel Xeon).", "r²SCAN+rVV10 relaxation of a molecule in our DFT code, with the learned potential PET-MAD choosing the steps (5 atoms): 13 s on 8 vCPUs (AMD EPYC).", "r²SCAN+rVV10 single point of a molecule in our DFT code, with a search for lower electronic states (5 atoms): 20 s on 8 vCPUs (AMD EPYC).", "r²SCAN+rVV10 search for saddles and their ends in our DFT code, with the learned potential PET-MAD choosing the steps (235 atoms): 4,486 s on 16 vCPUs (AMD EPYC).", "rev-vdW-DF2 single point of a molecule in our DFT code, with a search for lower electronic states (5 atoms): 12 s on 8 vCPUs (AMD EPYC).", "RPBE single point of a molecule in our DFT code, with a search for lower electronic states (5 atoms): 16 s on 8 vCPUs (Intel Xeon).", "HSE06-D3(BJ) single point of a molecule in our DFT code, with a search for lower electronic states (5 atoms): 14 s on 8 vCPUs (AMD EPYC).", "rev-vdW-DF2 single point in our DFT code, with a search for lower electronic states (230 atoms): 320 s on 16 vCPUs (AMD EPYC).", "RPBE single point in our DFT code, with a search for lower electronic states (230 atoms): 215 s on 16 vCPUs (AMD EPYC).", "HSE06-D3(BJ) single point in our DFT code, with a search for lower electronic states (230 atoms): 30 s on one H200.", "rev-vdW-DF2 single points on 3 structures in our DFT code, with a search for lower electronic states (235 atoms): 717 s on 16 vCPUs (AMD EPYC).", "RPBE single points on 3 structures in our DFT code, with a search for lower electronic states (235 atoms): 485 s on 16 vCPUs (AMD EPYC).", "HSE06-D3(BJ) single points on 3 structures in our DFT code, with a search for lower electronic states (235 atoms): 84 s on one H200.", "r²SCAN+rVV10 force constants by finite differences in our DFT code, 4 runs (230 to 235 atoms): 2,201 to 5,918 s each on 16 vCPUs (AMD EPYC).", "r²SCAN+rVV10 force constants by finite differences in our DFT code (5 atoms): 76 s on 8 vCPUs (AMD EPYC)."]}